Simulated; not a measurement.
{"formula": "Nb8PdSi2Sb4", "space_group": "I-42m", "property": "orbital make-up of the electronic states", "method": {"name": "r²SCAN, with Löwdin's projections of the states", "program": "our DFT code", "known_error": "In our tests on 61 crystals, our DFT code and VASP agreed within 0.05 eV on a centre and 1 point on a share nine times in ten, but another choice of orbitals often changes a share by 10 to 60% of itself, and typically moves a centre by 0.1 eV, or by 0.3 for an early metal's d and 0.7 for a metal's p."}, "notes": ["Our DFT code projects the states on free atoms' orbitals, made orthogonal by Löwdin's method, and our own script averages over energy, so counts and shares are approximate.", "A shell's centre is the mean energy of the middle 80% of its filled states, over all its element's atoms, and its marks are the means around their 10% and 90% points. Its count includes its share of the bonds, so a formally empty shell has one too.", "Energies are from the Fermi level, and states are counted down to −12 eV, or −17 for Nb 4d, Si 3p, Sb 5s and Sb 5p. A shell may have gaps between its marks, so its centre is a mean and needn't be a level. Weight in a distant band can pull a mark far out, and the centre too.", "Densities of states are of both spins, and are converged to about 5%, except beside narrow peaks and in dips. Those at the Fermi level are averaged over about 0.1 eV, so beside a steep edge they take in its tail.", "The rest of the states lies in shells that aren't named, such as most elements' outer s, or in no orbital, as between the atoms. Most metals' empty p shells aren't projected on, so their neighbours' counts and shares take in part of that weight.", "These states are calculated without spin–orbit coupling, which would split Sb 5p."], "structure": {"cell": {"a": 10.513, "c": 4.976}, "sites": [["Nb", "16j", 0.0807, 0.2944, 0.245], ["Pd", "2a", 0, 0, 0], ["Si", "4c", 0, 0.5, 0], ["Sb", "8i", 0.1518, 0.1518, 0.7258]], "relaxed_in": "r²SCAN", "starting_structure": "a calculated one from the Materials Project"}, "values": {"filled_shells": {"Nb 4d": {"electrons_per_atom": 4.4, "centre_eV": -2.69, "lower_mark_eV": -6.3, "upper_mark_eV": -0.8}, "Pd 4d": {"electrons_per_atom": 9.4, "centre_eV": -3.68, "lower_mark_eV": -5.2, "upper_mark_eV": -2.0}, "Si 3p": {"electrons_per_atom": 2.7, "centre_eV": -4.54, "lower_mark_eV": null, "upper_mark_eV": -2.7}, "Sb 5s": {"electrons_per_atom": 1.4, "centre_eV": -10.73, "lower_mark_eV": -11.5, "upper_mark_eV": -7.5}, "Sb 5p": {"electrons_per_atom": 3.4, "centre_eV": -4.13, "lower_mark_eV": -6.0, "upper_mark_eV": -1.7}}, "states_at_the_fermi_level_per_eV_per_atom": 0.52, "mean_states_per_eV_per_atom_in_ranges_from_the_fermi_level": {"−1.5 to 0 eV": 0.49, "−0.3 to 0 eV": 0.48, "0 to 0.3 eV": 0.7, "0 to 1.5 eV": 0.8}, "shares_at_the_fermi_level_percent": {"Nb 4d": 79, "Sb 5p": 7, "Si 3p": 3, "Pd 4d": 3, "Sb 5s": 1, "the rest": 8}, "states_at_the_fermi_level_per_eV_per_atom_of_its_element": {"Nb 4d": 0.77, "Pd 4d": 0.2, "Si 3p": 0.12, "Sb 5s": 0.016, "Sb 5p": 0.13}}, "ground_state": {"method": "r²SCAN", "program": "our DFT code", "energy_above_hull_meV_per_atom": 0, "magnetic_order": "none"}, "notes_on_the_results": {"notes": ["Part of Si 3p lies far down, among the s bands, which pull its lower mark down to −8.0 eV, so that isn't given as a value.", "Within 1.5 eV of the Fermi level the density of states, per eV and atom and averaged over about 0.1 eV, is highest (1.06) at the upper end of that range. Within 1.5 eV of the Fermi level it is lowest (0.16) at −0.50 eV."]}, "run_times": {"this_property": ["Our DFT code, r²SCAN single point with density of states (15 atoms, 8×8×8 k-mesh, 15×15×15 k-mesh for the density of states): 1.9 min on 16 vCPUs (AMD EPYC)."]}}